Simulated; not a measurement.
{"formula": "Rb6UMo4O18", "space_group": "C2/c", "property": "Bader charges", "method": {"name": "r²SCAN, with Bader's analysis of the density", "program": "our DFT code", "known_error": "In our tests on over 100 crystals, our DFT code's and VASP's mean charges of an element differed by 0.01 e in the median, and by about 0.3 e at most, in perchlorates, where our DFT code's match a calculation with all the electrons."}, "notes": ["Sites are numbered by element in the order of the structure's list, and are given only where an element's atoms differ by 0.05 e or more.", "A Bader charge is not an oxidation state: in a salt it's usually smaller, and in an alloy it also counts how the atoms share the space.", "Our own script averages the atoms' charges, and gives any maximum of the density on a bond between two like atoms of a non-metal or metalloid to those atoms.", "The values leave out spin–orbit coupling.", "The remaining notes are on the crystal's structure and ground state.", "Where empty 5f levels set the gap, that in r²SCAN can be far narrower than a hybrid functional's, and we haven't tested it against measurement.", "With spin–orbit coupling a gap in r²SCAN is usually too narrow, so it needn't be nearer the real one than the gap without."], "caution": "The crystal's structure or ground state is in some doubt; see the notes after the results.", "structure": {"cell": {"a": 17.332, "b": 11.522, "c": 13.984, "beta": 127.67}, "sites": [["Rb", "4e", 0, 0.1822, 0.25], ["Rb", "4e", 0, 0.508, 0.25], ["Rb", "8f", 0.1407, 0.1753, 0.8361], ["Rb", "8f", 0.2126, 0.3613, 0.6671], ["U", "4a", 0, 0, 0], ["Mo", "8f", 0.064, 0.3139, 0.0452], ["Mo", "8f", 0.2381, 0.0596, 0.572], ["O", "8f", 0.0039, 0.0394, 0.877], ["O", "8f", 0.0104, 0.3057, 0.8909], ["O", "8f", 0.0168, 0.384, 0.4385], ["O", "8f", 0.0808, 0.1639, 0.101], ["O", "8f", 0.1432, 0.0955, 0.5889], ["O", "8f", 0.1671, 0.3399, 0.3499], ["O", "8f", 0.1769, 0.3839, 0.1241], ["O", "8f", 0.1869, 0.0636, 0.419], ["O", "8f", 0.2157, 0.4189, 0.8747]], "relaxed_in": "r²SCAN", "starting_structure": "a calculated one from the Materials Project"}, "values": {"mean_charges_e": {"Rb": 0.9, "U": 3.04, "Mo": 2.67, "O": -1.06}, "charges_of_unlike_sites_e": {"O1": -0.99, "O2": -1.06, "O3": -1.04, "O4": -1.15, "O5": -1.15, "O6": -1.03, "O7": -1.04, "O8": -1.03, "O9": -1.07}, "mean_basin_volumes_Å3": {"Rb": 26.4, "U": 14.8, "Mo": 11.3, "O": 18.5}}, "ground_state": {"method": "r²SCAN", "program": "our DFT code", "energy_above_hull_meV_per_atom": 0, "magnetic_order": "none"}, "notes_on_the_results": {"notes": ["The remaining notes are on the crystal's structure and ground state.", "The ground state's band edges weren't searched for again with spin–orbit coupling, so its gap with that may be too wide."]}, "run_times": {"this_property": ["Our DFT code, r²SCAN single point with Bader charges (58 atoms, 45 k-points): 63 s on 16 vCPUs (AMD EPYC)."]}}